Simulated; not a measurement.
{"formula": "Pb(SeH)Br", "space_group": "C2/m", "property": "effective masses", "method": {"name": "r²SCAN+rVV10 without spin–orbit coupling or phonons, as the bare bands' conductivity masses, averaged over each edge's carriers at 300 K", "program": "The DFT code and BoltzTraP2 26.3.1", "known_error": "Without spin–orbit coupling, masses in compounds of Tl, Pb, Bi, Po or At can be far off, and in our tests on two lead chalcogenides were about four times the measured ones or more."}, "notes": ["A carrier's mass is the harmonic mean over directions.", "The distance to the next band is the least at one k-point, among the states within 0.1 eV of the edge.", "Spin–orbit coupling on its heavy atoms can change the masses markedly.", "Coordinates of k are in the reciprocal axes of the conventional cell.", "The remaining notes are on the crystal's structure and ground state.", "Without spin–orbit coupling, the gap in r²SCAN+rVV10 of a compound of Pb, Bi or Po can be far wider than the real one, as it is in PbTe and Bi₂Te₃.", "With spin–orbit coupling a gap in r²SCAN+rVV10 is usually too narrow, so it needn't be nearer the real one than the gap without."], "structure": {"cell": {"a": 11.537, "b": 4.338, "c": 9.093, "beta": 116.75}, "sites": [["Pb", "4i", 0.1792, 0, 0.1878], ["H", "4i", 0.0801, 0, 0.6451], ["Se", "4i", 0.1809, 0, 0.5884], ["Br", "4i", 0.4064, 0, 0.1214]], "relaxed_in": "r²SCAN+rVV10", "starting_structure": "a calculated one, made by putting other elements into a structure from the Materials Project or the Crystallography Open Database and relaxing it with the learned potential PET-OMat"}, "values": {"electron_mass_mₑ": 0.56, "electron_masses_by_direction_mₑ": {"at 4° from [10−1]": 0.37, "along b": 0.42, "at 19° from [101]": 3.0}, "electron_density_of_states_mass_mₑ": 0.99, "effective_density_of_conduction_states_at_300_K_per_cm3": 2.5e+19, "conduction_bottom_at": "zone-boundary point k = (1, 0, 0)", "distance_to_the_next_conduction_band_eV": 0.88, "hole_mass_mₑ": 0.95, "hole_masses_by_direction_mₑ": {"along b": 0.6, "at 19° from the normal to the ab plane": 0.87, "at 19° from a": 2.9}, "hole_density_of_states_mass_mₑ": 1.9, "effective_density_of_valence_states_at_300_K_per_cm3": 6.3e+19, "valence_top_at": "near k = (1, 0.11, 0)", "distance_to_the_next_valence_band_eV": 0.54}, "ground_state": {"method": "r²SCAN+rVV10", "program": "dft", "energy_above_hull_meV_per_atom": 27, "magnetic_order": "none"}, "run_times": {"this_property": ["r²SCAN+rVV10 single point with band energies, 5 runs (8 atoms, 48 k-points): from 4 s (bands at 85 k-points) to 8 s (bands at 285 k-points) on 16 vCPUs, summing to 28 s.", "r²SCAN+rVV10 single point with band energies (8 atoms, 48 k-points, bands at 2 k-points): 8 s on 4 vCPUs (Intel Xeon).", "BoltzTraP2, band interpolation and Boltzmann transport (8 atoms, 3 bands, 595 irreducible k-points): 5 s on 4 vCPUs (AMD EPYC).", "Together these used 8.3 vCPU-minutes."]}}